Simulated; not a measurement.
{"formula": "CePdSn", "space_group": "Pnma", "property": "plasma frequency and Fermi velocity", "method": {"name": "r²SCAN", "program": "The DFT code and BoltzTraP2 26.3.1", "known_error": "In our tests on 28 metals, its plasma frequencies missed the measured ones by 13% in the median and were mostly too high, most of all in the magnets Fe and FeSn, at 1.7 and 2.6 times the measured."}, "notes": ["The sums over the Fermi surface are at 300 K, without spin–orbit coupling. The plasma frequency is Drude's, unscreened. All electrons are taken to have one mean free path λ, which isn't calculated. Correlations that make electrons heavier are left out.", "These are the figures of the magnetic order that is given, and can change much with that order.", "Where Ce's 4f states lie at the Fermi level, their correlation can make the real velocity and plasma frequency far lower.", "The remaining notes are on the crystal's structure and ground state.", "r²SCAN leaves the 4f electron of trivalent Ce at the Fermi level, which can make an insulator a metal. A partly filled 4f shell has several states in r²SCAN, and a calculation can end in one that is up to 0.1 eV per atom above the lowest.", "r²SCAN can give a metal moments that are too large, or that the real one lacks, and can choose the wrong order."], "caution": "Some of these results are doubtful; see the notes after them.", "values": {"plasma_frequency_eV": 2.06, "rms_fermi_velocity_1e5_m_per_s": 2.15, "resistivity_times_mean_free_path_1e-16_ohm_m2": 27.9, "lowest_plasma_frequency_eV": 1.81, "highest_plasma_frequency_eV": 2.18, "resistivity_times_mean_free_path_along_best_axis_1e-16_ohm_m2": 24.6, "resistivity_times_mean_free_path_along_worst_axis_1e-16_ohm_m2": 31.7}, "structure": {"cell": {"a": 7.559, "b": 4.736, "c": 7.964}, "sites": [["Ce", "4c", -0.0135, 0.25, 0.204], ["Pd", "4c", 0.2037, 0.25, 0.5831], ["Sn", "4c", 0.3129, 0.25, 0.9123]], "relaxed_in": "r²SCAN", "starting_structure": "a measured one from the Crystallography Open Database"}, "ground_state": {"method": "r²SCAN", "program": "dft", "energy_above_hull_meV_per_atom": 0, "magnetic_order": "antiferromagnetic"}, "notes_on_the_results": {"notes": ["The plasma frequency is 2.18 eV along c, 2.16 along b and 1.81 along a, with a root mean square of 2.06. On their own k-mesh, these sums have 0.83 states per eV and atom at the Fermi level.", "The resistivity times λ is 24.6 × 10⁻¹⁶ Ω m² along b, 28.3 along c and 31.7 along a, with a harmonic mean of 27.9.", "A check of the slopes at some points suggests that the interpolation makes the plasma frequency about 4% too low."]}, "run_times": {"this_property": ["r²SCAN single point with band energies, 42 runs (24 atoms, 192 k-points, spin-polarised): from 5.5 min (bands at 109 k-points) to 13 min (bands at 256 k-points) on 16 vCPUs (AMD EPYC), summing to 6.4 h.", "BoltzTraP2, band interpolation and Boltzmann transport, 5 runs (24 atoms, 28 bands): from 4 s (48 irreducible k-points) to 25 s (2,032 irreducible k-points) on 4 vCPUs (AMD EPYC), summing to 46 s.", "BoltzTraP2, band interpolation and Boltzmann transport (24 atoms, 28 bands, 5,712 irreducible k-points): 84 s on 32 vCPUs (AMD EPYC).", "Together these used 103 vCPU-hours."]}}